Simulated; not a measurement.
{"formula": "BaCaAg2Sb2", "space_group": "P-3m1", "property": "Mössbauer parameters", "of": {"nucleus": "121Sb"}, "method": {"name": "r²SCAN+rVV10", "program": "dft", "known_error": "In our tests its isomer shifts missed 16 measured ones by 0.5 mm/s on average, and its quadrupole couplings missed 83 measured ones of various elements, three of them Sb's, by 10% in the median."}, "notes": ["The parameters are for atoms at rest. Velocities are for the γ ray of 37.13 keV. The coupling is eQVzz, for the ground level's tabulated quadrupole moment Q of −543 mb (Stone, IAEA, INDC(NDS)-0833, 2021).", "The isomer shift is against InSb, from the density at the nucleus by a straight line that is fitted to the measured shifts of 16 sites. In our tests that line put InSb itself at +0.47 mm/s, and not at zero. How well it ranks similar crystals hasn't been tested.", "Spin–orbit coupling is left out, which can move the gradients at and beside Sb. In our tests it moved some heavy elements' by next to nothing, and Bi's in Bi₂Se₃ by over half."], "caution": "The crystal's structure or ground state is in some doubt; see the notes after the results.", "structure": {"cell": {"a": 4.774, "c": 8.475}, "sites": [["Ba", "1a", 0, 0, 0], ["Ca", "1b", 0, 0, 0.5], ["Ag", "2d", "1/3", "2/3", 0.3], ["Sb", "2d", "1/3", "2/3", 0.7315]], "relaxed_in": "r²SCAN+rVV10", "starting_structure": "a calculated one from the Alexandria database"}, "values": {"sites": {"Sb": {"isomer_shift_mm_per_s": 1.51, "quadrupole_coupling_mm_per_s": 5.22, "Vzz_1e21_V_per_m2": -11.9, "asymmetry": 0, "Vzz_axis": "along c"}}}, "ground_state": {"method": "r²SCAN+rVV10", "program": "dft", "energy_above_hull_meV_per_atom": 1, "magnetic_order": "none"}, "notes_on_the_results": {"notes": ["By Löwdin's projections, Sb's valence shell holds 1.58 s and 4.15 p electrons, of which the p orbital along the axis of Vzz holds 1.46 electrons, and the two across it 1.34 each on average. These counts move charge from anions to cations, so they compare only between sites with like neighbours, and to about 0.03 electron. In our tests an imbalance of under 0.2 electron followed the gradient poorly. In a few test crystals an s electron was worth about −19 mm/s of shift, and a p electron +1.", "The remaining notes are on the crystal's structure and ground state.", "In r²SCAN+rVV10, a gap as narrow as this crystal's is often half the real one, or less."]}, "run_times": {"this_property": ["r²SCAN+rVV10 single point with electric field gradients, 2 runs (6 atoms): 9 s (1,352 k-points) and 12 s (2,890 k-points) on 16 vCPUs (AMD EPYC).", "r²SCAN+rVV10 single point (6 atoms, 648 k-points): 28 s on 4 vCPUs (AMD EPYC).", "Together these used 7.5 vCPU-minutes."]}}